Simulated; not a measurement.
{"formula": "K5AuO2Br2", "space_group": "Pbam", "property": "relaxed structure and formation energy", "method": {"name": "r²SCAN+rVV10", "program": "dft"}, "notes": ["A learned potential took the relaxation's first steps, and DFT finished it. No distortion of lower symmetry was looked for, except any that an order of spins or orbitals brings, so the crystal may be unstable against one.", "The values with spin–orbit coupling rest on a further run, with no atom moved. All the others leave it out.", "The hull is built from a list of measured and predicted phases of these elements, in the same method. Most of those were relaxed by a learned potential and then loosely by DFT, which in a few left the potential's cell as it was.", "In our tests the cohesive energies of 22 transition metals missed by 0.4 eV per atom on average, and a compound carries its elements' errors in proportion.", "A label such as K1 counts that element's sites, in the structure's order.", "The formation energy is relative to bcc K, fcc Au, O₂ molecules and solid Br₂.", "Our list of phases has no other structure of this formula, so none was compared.", "In our tests on compounds of Rh, Ir, Pd, Pt or Au with oxygen or a halogen, the gap in r²SCAN+rVV10 was typically 30 to 50% narrower than HSE06's, which may itself be too wide."], "values": {"formation_energy_eV_per_atom": -1.53, "energy_above_hull_meV_per_atom": 0, "cohesive_energy_eV_per_atom": 3.24, "band_gap_eV": 2.5, "gap_is_direct": true, "least_direct_gap_eV": 2.5, "density_g_per_cm3": 3.82, "volume_Å3_per_atom": 25.37, "magnetic_order": "none", "formation_energy_with_spin_orbit_eV_per_atom": -1.527, "band_gap_with_spin_orbit_eV": 2.41, "least_direct_gap_with_spin_orbit_eV": 2.45, "dimensions_of_bonding": 3, "is_polar": false, "nearest_neighbours_Å": {"Au–O": 2.01, "K–O": 2.54, "K–Br": 3.33}, "neighbours": {"K1": "2 O at 2.68 Å (180° apart) and 4 Br at 3.48 Å [KO₂Br₄ octahedron, angles 81 to 99°]", "K2": "2 O at 2.54 and 2.64 Å (164° apart), 1 Au at 3.29 Å, 4 Br (2 at 3.39 and 2 at 3.57 Å) and 2 K at 3.53 Å [KO₂Br₄ octahedron, angles 80 to 103°]", "K3": "2 O at 2.66 Å (175° apart), 2 Au at 3.26 Å, 4 Br at 3.33 to 3.78 Å and 7 K (4 at 3.76, 2 at 3.77 and 1 at 3.78 Å) [KO₂Br₄ octahedron, uneven bonds, angles 77 to 119°]", "Au": "2 O at 2.01 Å (180° apart)", "O": "1 Au at 2.01 Å and 5 K at 2.54 to 2.68 Å", "Br": "10 K at 3.33 to 3.78 Å"}, "lowest_mixture_of_other_formulas": [{"formula": "K3AuO2", "space_group": "P4_12_12", "share_of_atoms": 0.6, "formation_energy_eV_per_atom": -1.182, "structure_is_by_analogy": true}, {"formula": "KBr", "space_group": "Fm-3m", "share_of_atoms": 0.4, "formation_energy_eV_per_atom": -1.979, "structure_is_from": "the Materials Project"}], "energy_above_that_mixture_meV_per_atom": -29}, "structure": {"cell": {"a": 7.007, "b": 13.632, "c": 5.312}, "sites": [["K", "2a", 0, 0, 0], ["K", "4g", 0.1063, 0.2653, 0], ["K", "4h", 0.1784, 0.604, 0.5], ["Au", "2c", 0, 0.5, 0], ["O", "4g", 0.1863, 0.6123, 0], ["Br", "4h", 0.146, 0.8528, 0.5]], "relaxed_in": "r²SCAN+rVV10", "before_relaxation": {"source": "a guess, made by putting other elements into another crystal's structure, and relaxing or resizing it with learned potentials", "space_group": "Pbam", "cell": {"a": 7.09, "b": 13.748, "c": 5.351}, "sites": [["K", "2a", 0, 0, 0], ["K", "4g", 0.1086, 0.2666, 0], ["K", "4h", 0.1756, 0.6034, 0.5], ["Au", "2c", 0, 0.5, 0], ["O", "4g", 0.1858, 0.6123, 0], ["Br", "4h", 0.1402, 0.851, 0.5]]}}, "notes_on_the_results": {"notes": ["The relaxed crystal is itself among the listed phases, one built by analogy with a form of K₅AuO₂I₂.", "No moments survive from a start with parallel spins.", "The band gap is direct, at Γ."], "on_the_method": {"known_error": "On compounds with a large volume per atom in our tests, it missed measured formation enthalpies by 0.06 eV per atom and volumes by 1.7% on average. Its competing phases and elements may have used any of our builds. Put on one zero, their energies agreed within 0.13 meV per atom in nine of ten, but about one magnetic run in fifty ended in another state."}}, "run_times": {"relaxation_and_ground_state": ["The learned potential PET-MAD, first guess at the structure, which DFT may not use (20 atoms): 10 s on 4 vCPUs (AMD EPYC).", "r²SCAN+rVV10 single point, 2 runs (20 atoms): 18 s (12 k-points) and 32 s (24 k-points, spin-polarised) on 4 vCPUs (Intel Xeon).", "r²SCAN+rVV10 single point (20 atoms, 80 k-points): 17 s on 16 vCPUs (Intel Xeon).", "r²SCAN+rVV10 relaxation (20 atoms, 24 k-points, 4 steps): 12 s on 16 vCPUs (Intel Xeon).", "r²SCAN+rVV10 single point with band energies, 2 runs (20 atoms, 24 k-points): 5 s (bands at 12 k-points) and 8 s (bands at 43 k-points) on 16 vCPUs (AMD EPYC).", "r²SCAN+rVV10+SOC single point with band energies (20 atoms, 12 k-points, bands at 10 k-points): 16 s on 16 vCPUs (Intel Xeon).", "Together these used 19 vCPU-minutes."]}}